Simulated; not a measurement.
{"formula": "CaWN3", "space_group": "C2/m", "property": "effective masses", "method": {"name": "r²SCAN without spin–orbit coupling or phonons, as the bare bands' conductivity masses, averaged over each edge's carriers at 300 K", "program": "The DFT code and BoltzTraP2 26.3.1"}, "notes": ["A carrier's mass is the harmonic mean over directions.", "The distance to the next band is the least at one k-point, among the states within 0.1 eV of the edge.", "Coordinates of k are in the reciprocal axes of the conventional cell."], "caution": "Some of these results are doubtful; see the notes after them.", "structure": {"cell": {"a": 14.426, "b": 3.618, "c": 5.778, "beta": 106.27}, "sites": [["Ca", "4i", 0.0897, 0, 0.291], ["W", "4i", 0.343, 0, 0.1253], ["N", "4i", 0.1918, 0, 0.0214], ["N", "4i", 0.3703, 0, 0.4443], ["N", "4i", 0.4656, 0, 0.0564]], "relaxed_in": "r²SCAN", "starting_structure": "a calculated one from the Materials Project"}, "values": {"electron_mass_mₑ": 1.2, "electron_masses_by_direction_mₑ": {"along b": 0.61, "at 8° from the normal to the bc plane": 1.2, "at 8° from c": 8.4}, "electron_density_of_states_mass_mₑ": 1.8, "effective_density_of_conduction_states_at_300_K_per_cm3": 5.8e+19, "conduction_bottom_at": "zone-boundary point k = (1, 0, 0)", "distance_to_the_next_conduction_band_eV": 1.5, "hole_mass_mₑ": 1.2, "hole_masses_by_direction_mₑ": {"at 2° from c": 0.47, "along b": 3.6, "at 2° from the normal to the bc plane": 5.0}, "hole_density_of_states_mass_mₑ": 2.9, "effective_density_of_valence_states_at_300_K_per_cm3": 1.2e+20, "valence_top_at": "near k = (1, 0.42, 0)", "distance_to_the_next_valence_band_eV": 0.84}, "ground_state": {"method": "r²SCAN", "program": "dft", "energy_above_hull_meV_per_atom": 103, "magnetic_order": "none"}, "notes_on_the_results": {"notes": ["The gap of these bands, 0.85 eV, is well under HSE06's with spin–orbit coupling, 1.44, so their edges may be other states than the real ones, or have other shapes.", "The remaining notes are on the crystal's structure and ground state.", "Another structure of this formula, one built by analogy with a form of SrWN₃, in space group P1, lies 15 meV per atom below the crystal.", "At its size, the gap in r²SCAN is typically 20 to 40% too narrow, by our tests, and can be under half the real one."], "on_the_method": {"known_error": "These bands' gap is far from HSE06's, which our tests don't cover, and a light band's mass can then be off by a factor of two or more."}}, "run_times": {"this_property": ["r²SCAN single point with band energies, 5 runs (10 atoms, 200 k-points): from 8 s (bands at 112 k-points) to 12 s (bands at 279 k-points) on 16 vCPUs (AMD EPYC), summing to 48 s.", "r²SCAN single point with band energies (10 atoms, 200 k-points, bands at 1 k-point): 11 s on 4 vCPUs (AMD EPYC).", "BoltzTraP2, band interpolation and Boltzmann transport (10 atoms, 2 bands, 614 irreducible k-points): 10 s on 4 vCPUs (AMD EPYC).", "Together these used 14 vCPU-minutes."]}}